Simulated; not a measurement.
{"formula": "NaLiIn2I4", "space_group": "P2/m", "property": "refractive index and optical absorption", "method": {"name": "r²SCAN+rVV10 by independent particles, moved to HSE06's gap, without excitons, local fields, phonons or spin–orbit coupling", "program": "dft", "known_error": "In our tests on 54 crystals with direct gaps over 1.2 eV, it missed the refractive index measured below the gap by 3% on average, while Abbe numbers were about a quarter too high, and absorption near the edge was often only half the measured."}, "notes": ["If p, d or f levels of I form a band edge, spin–orbit coupling mixes them, which can shrink the spread between polarisations.", "The onsets share the error of HSE06's gap. In our tests on 31 oxides and halides of Zn, Cd, Ga, In, Ge, Sn or Sb, HSE06's gap was nearly always narrower than the measured one, by 0.55 eV on average.", "Coordinates of k are in the reciprocal axes of the conventional cell.", "The remaining notes are on the crystal's structure and ground state.", "The gap of a halide in r²SCAN+rVV10 is typically 25 to 35% too narrow, by our tests."], "caution": "Some of these results are doubtful; see the notes after them.", "structure": {"cell": {"a": 7.85, "b": 4.521, "c": 8.351, "beta": 108.12}, "sites": [["Na", "1a", 0, 0, 0], ["Li", "1e", 0.5, 0.5, 0], ["In", "1f", 0, 0.5, 0.5], ["In", "1g", 0.5, 0, 0.5], ["I", "2m", 0.2699, 0, 0.7863], ["I", "2n", 0.2481, 0.5, 0.2179]], "relaxed_in": "r²SCAN+rVV10", "starting_structure": "a calculated one from the Alexandria database"}, "values": {"refractive_index_at_long_wavelengths": 2.28, "electronic_permittivity": 5.22, "refractive_index_at_589_nm": 2.45, "refractive_index_at_589_nm_by_polarisation": {"along b": 2.4, "along a": 2.4, "perpendicular to the ab plane": 2.55}, "birefringence_at_long_wavelengths": 0.122, "birefringence_at_589_nm": 0.157, "abbe_number": null, "onset_of_direct_absorption_at_1_per_μm_eV": 3.02, "onset_above_band_gap_eV": 0.88, "onset_of_direct_absorption_at_10_per_μm_eV": 3.51, "direct_absorption_at_589_nm_per_μm": 0, "efficiency_of_an_ideal_solar_cell_0.5_μm_thick_by_direct_absorption_percent": 3.5}, "ground_state": {"method": "r²SCAN+rVV10", "program": "dft", "energy_above_hull_meV_per_atom": 54, "magnetic_order": "none"}, "notes_on_the_results": {"notes": ["Every transition is moved up by 0.28 eV, which makes the least direct gap 2.81 eV, as in HSE06. The band gap in HSE06 is 2.15 eV, and without phonons nothing is absorbed between the two.", "The transition across r²SCAN+rVV10's least direct gap, at the zone-boundary point k = (0, 0, 0.5), is allowed: its Kane energy 2|p|²/m is 2.04 eV, as a mean over polarisations.", "Some polarisation reaches 1 per μm at 2.83 eV, and at 3.29 eV all of them do, a spread of 0.46 eV. The first polarisation lies perpendicular to the ab plane and the last at 4° from a, 87° apart.", "Up to 10 eV, the mean ε₂, smoothed by 0.1 eV, has peaks of 11 at 4.8 eV, 5.5 at 7.4 eV and 3.6 at 9.1 eV.", "The mean index rises by 0.1495 from 656 to 486 nm, for an Abbe number of 9.7, which doesn't count, since with phonons the crystal would absorb some of that light across its indirect gap.", "Sunlight (AM1.5G) offers 11.6 mA/cm² above the band gap of 2.15 eV, of which a film 500 nm thick on a mirror, with no reflection at its front, absorbs 2.1 by direct transitions. With only the radiative loss of a perfect absorber with that gap, a film's efficiency would be 3.5%. With so indirect a gap a real film also absorbs with a phonon's help, as silicon does, and could be far more efficient.", "Spin–orbit coupling, which is left out, narrows the least direct gap by 0.11 eV, and may move the onsets by as much."]}, "run_times": {"this_property": ["HSE06 single point with band energies (8 atoms, 45 k-points, bands at 4 k-points): 14 s on 16 vCPUs (Intel Xeon).", "r²SCAN+rVV10 single point with independent-particle optics (8 atoms, 54 k-points, 102 bands, k·p interpolation between the k-points): 71 s on 4 vCPUs (Intel Xeon).", "r²SCAN+rVV10 single point with independent-particle optics (8 atoms, 54 k-points, 1 k-point for the optics, 20 empty bands): 35 s on 4 vCPUs (Intel Xeon).", "Together these used 11 vCPU-minutes."]}}